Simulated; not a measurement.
{"formula": "La2MgCu3Ge4", "space_group": "P-4m2", "property": "plasma frequency and Fermi velocity", "method": {"name": "r²SCAN", "program": "The DFT code and BoltzTraP2 26.3.1", "known_error": "In our tests on 28 metals, its plasma frequencies missed the measured ones by 13% in the median and were mostly too high, most of all in the magnets Fe and FeSn, at 1.7 and 2.6 times the measured."}, "notes": ["BoltzTraP2 interpolated the bands from 1768 irreducible k-points. The sums over the Fermi surface are at 300 K, without spin–orbit coupling. The plasma frequency is Drude's, unscreened. All electrons are taken to have one mean free path λ, which isn't calculated. Correlations that make electrons heavier are left out."], "structure": {"cell": {"a": 4.281, "c": 10.405}, "sites": [["La", "2g", 0, 0.5, 0.2607], ["Mg", "1a", 0, 0, 0], ["Cu", "1b", 0.5, 0.5, 0], ["Cu", "2g", 0, 0.5, 0.6203], ["Ge", "1c", 0.5, 0.5, 0.5], ["Ge", "1d", 0, 0, 0.5], ["Ge", "2g", 0, 0.5, 0.854]], "relaxed_in": "r²SCAN", "starting_structure": "a calculated one from the Alexandria database"}, "values": {"plasma_frequency_eV": 3.59, "rms_fermi_velocity_1e5_m_per_s": 5.88, "resistivity_times_mean_free_path_1e-16_ohm_m2": 24.4, "lowest_plasma_frequency_eV": 2.67, "highest_plasma_frequency_eV": 3.98, "resistivity_times_mean_free_path_along_best_axis_1e-16_ohm_m2": 21.1, "resistivity_times_mean_free_path_along_worst_axis_1e-16_ohm_m2": 35.4}, "ground_state": {"method": "r²SCAN", "program": "dft", "energy_above_hull_meV_per_atom": 32, "magnetic_order": "none"}, "notes_on_the_results": {"notes": ["The plasma frequency is 3.98 eV in the ab plane and 2.67 along c, with a root mean square of 3.59. On their own k-mesh, these sums have 0.27 states per eV and atom at the Fermi level.", "The resistivity times λ is 21.1 × 10⁻¹⁶ Ω m² in the ab plane and 35.4 along c, with a harmonic mean of 24.4."]}, "run_times": {"this_property": ["r²SCAN single point with band energies (10 atoms, 256 k-points, bands at 50 k-points): 48 s on 4 vCPUs (Intel Xeon).", "r²SCAN single point with band energies, 9 runs (10 atoms, 256 k-points): from 14 s (bands at 126 k-points) to 42 s (bands at 884 k-points) on 16 vCPUs (AMD EPYC), summing to 4.3 min.", "BoltzTraP2, band interpolation and Boltzmann transport, 5 runs (10 atoms, 6 bands): from 3 s (50 irreducible k-points) to 22 s (1,768 irreducible k-points) on 4 vCPUs (Intel Xeon), summing to 41 s.", "Together these used 74 vCPU-minutes."]}}